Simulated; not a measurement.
{"formula": "CsLuUS5", "space_group": "Cmcm", "property": "effective masses", "method": {"name": "r²SCAN+rVV10 without spin–orbit coupling or phonons, as the bare bands' conductivity masses, averaged over each edge's carriers at 300 K", "program": "The DFT code and BoltzTraP2 26.3.1"}, "notes": ["A carrier's mass is the harmonic mean over directions.", "The distance to the next band is the least at one k-point, among the states within 0.1 eV of the edge.", "The masses are averaged over magnetic domains.", "The moments are held in their order, which a real crystal may have lost at 300 K. Another order, even of nearly the same energy, can halve or double a heavy mass.", "Values are capped at 50 mₑ. A heavier mass is only rough, and the interpolation's noise can make it far too light.", "In reality an actinide's 5f bands are much changed by spin–orbit coupling and by correlation, which are left out, so the figures for any edge that is made of them are only a rough guide.", "The remaining notes are on the crystal's structure and ground state.", "A partly filled 5f shell has several states in r²SCAN, and a calculation can end in one that is up to 0.1 eV per atom above the lowest, with another gap and another ranking of the magnetic orders.", "The ground state's moments on uranium are the spins alone, without the orbital moments that spin–orbit coupling brings. The real moments on uranium, and their order, may be quite different, or they may vanish.", "r²SCAN puts the filled 5f levels of uranium too high and the empty ones too low, so the real gap may be much wider than r²SCAN's.", "r²SCAN+rVV10 can choose the wrong magnetic order, or give one to a crystal that really has none."], "caution": "Some of these results are doubtful; see the notes after them.", "structure": {"cell": {"a": 3.942, "b": 20.894, "c": 10.369}, "sites": [["Cs", "4c", 0, 0.1615, 0.25], ["Lu", "4a", 0, 0, 0], ["U", "4c", 0, 0.3816, 0.25], ["S", "4c", 0, 0.9755, 0.25], ["S", "8f", 0, 0.2003, 0.6494], ["S", "8f", 0, 0.4137, 0.5118]], "relaxed_in": "r²SCAN+rVV10", "starting_structure": "a calculated one, made by putting other elements into a structure from the Materials Project or the Crystallography Open Database and relaxing it with the learned potential PET-OMat"}, "values": {"electron_mass_mₑ": 19, "electron_masses_by_direction_mₑ": {"along a": 7.8, "along c": "over 50", "along b": "over 50"}, "electron_density_of_states_mass_mₑ": 7.6, "effective_density_of_conduction_states_at_300_K_per_cm3": 5.3e+20, "distance_to_the_next_conduction_band_of_its_spin_eV": 0.03, "hole_mass_mₑ": 3.7, "hole_masses_by_direction_mₑ": {"along a": 1.2, "along b": "over 50", "along c": "over 50"}, "hole_density_of_states_mass_mₑ": 5.3, "effective_density_of_valence_states_at_300_K_per_cm3": 3e+20, "distance_to_the_next_valence_band_of_its_spin_eV": 0.01}, "ground_state": {"method": "r²SCAN+rVV10", "program": "dft", "energy_above_hull_meV_per_atom": 0, "magnetic_order": "antiferromagnetic"}, "notes_on_the_results": {"notes": ["Electrons: 7.81 mₑ along a, 52 along c and 110 along b, with a harmonic mean of 19.2. Their density-of-states mass, with all bands and valleys, is 7.61 mₑ. At the edge's own wavevector, the next band of its spin lies 0.18 eV higher. Among the states within 0.1 eV of the edge, that vertical distance falls to about 0.03 eV.", "Holes: 1.23 mₑ along a, 3800 along b and 4500 along c, with a harmonic mean of 3.69. Their density-of-states mass, with all bands and valleys, is 5.28 mₑ. At the edge's own wavevector, the next band of its spin lies 0.02 eV lower. Among the states within 0.1 eV of the edge, that vertical distance falls to about 0.01 eV.", "The gap of these bands, 0.56 eV, is well under HSE06's, 2.48, so their edges may be other states than the real ones, or have other shapes.", "The magnetic cell is twice as large as the crystal's primitive cell. That folds the bands, so the next band can be the same one, brought from another wavevector.", "The remaining notes are on the crystal's structure and ground state.", "The ground state's band edges weren't searched for again with spin–orbit coupling, so its gap with that may be too wide."], "on_the_method": {"known_error": "We have no test on magnets or on bands as narrow as its electrons' and holes', whose masses depend strongly on the functional, and whose real carriers often hop as small polarons."}}, "run_times": {"this_property": ["r²SCAN+rVV10 single point with band energies, with its SCF unconverged, 7 runs (32 atoms, 80 k-points, spin-polarised): from 10 min (bands at 118 k-points) to 30 min (bands at 160 k-points) on 16 vCPUs, summing to 2.5 h.", "r²SCAN+rVV10 single point with band energies, 7 runs (32 atoms, 80 k-points, spin-polarised): from 24 min (bands at 160 k-points) to 42 min (bands at 118 k-points) on 32 vCPUs (Intel Xeon), summing to 3.2 h.", "BoltzTraP2, band interpolation and Boltzmann transport (32 atoms, 16 bands, 110 irreducible k-points): 3 s on 4 vCPUs (AMD EPYC).", "Together these used 144 vCPU-hours."]}}